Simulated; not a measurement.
{"formula": "MgGa4Al", "space_group": "C2/m", "property": "optical response and colour of a metal", "method": {"name": "r²SCAN", "program": "dft", "known_error": "In our tests on 21 metals, its reflectance near 633 nm missed the measured one by 4 percentage points in the median, but by 19 to 28 in copper, TiN and AuAl₂, and in an earlier test by 38 in VN."}, "notes": ["The spectrum is that of independent particles, without local fields or spin–orbit coupling. The free electrons' damping isn't calculated, but taken as 0.1 eV. The transitions between bands are smeared by 0.1 eV, and their lifetimes, which would smooth peaks and dips, are left out.", "A reflectance is a flat surface's at normal incidence, and the colour is that of its mirror reflection in daylight. They and ε are means over polarisations. The film is free-standing and has that mean ε, and the sunlight is AM1.5G. The sphere is far smaller than the wavelength, and a value for a range is a mean over photon energy. The dip is the lowest clear local minimum from 390 to 750 nm, and its place is only rough.", "The lowest plasmon is taken as the first energy at which ε₁ rises through zero with an ε₂ under 2, or under 5 if that zero is sharp. The strongest peak of energy loss can lie far higher. Over 8 eV ε₁ often grazes zero, so the plasmon can be many eV wide, and another zero could have counted. Its energy hasn't been tested against measurement."], "caution": "The crystal's structure or ground state is in some doubt; see the notes after the results.", "values": {"unscreened_plasma_energy_of_free_electrons_eV": 9.4, "least_unscreened_plasma_energy_over_polarisations_eV": 8.31, "polarisation_of_plasmon_and_onset": "in the direction in which the crystal conducts best", "lowest_plasmon_eV": 13.77, "interband_onset_eV": null, "reflectance_percent": {"450 nm": 86, "550 nm": 86, "633 nm": 81, "650 nm": 81}, "permittivity_at_633_nm": {"ε1": -33, "ε2": 26}, "dip_in_reflectance": {"wavelength_nm": 650, "reflectance_percent": 81}, "interband_ε2": {"0.5 eV": 162, "0.75 eV": 106, "1 eV": 60, "1.25 eV": 37, "1.5 eV": 30, "2 eV": 26, "3 eV": 8.0, "5 eV": 2.3}, "plasmonic_quality_−ε1/ε2_at_633_nm": 1.2, "colour_CIELAB": {"L*": 94, "a*": -2, "b*": -1, "C*": 2}, "sunlight_absorbed_by_an_opaque_piece_percent": 13, "daylight_through_a_10_nm_film_percent": 10, "width_of_hyperbolic_range_eV": 0.0, "absorption_of_a_small_sphere_in_water_um2_per_um3": {"400 to 700 nm": 4.7, "700 to 1350 nm": 1.3}, "mean_interband_ε2_from_800_to_2500_nm": 73}, "structure": {"cell": {"a": 10.783, "b": 3.902, "c": 6.052, "beta": 121.43}, "sites": [["Mg", "2a", 0, 0, 0], ["Ga", "4i", 0.3409, 0, 0.1264], ["Ga", "4i", 0.3469, 0, 0.5819], ["Al", "2c", 0, 0, 0.5]], "relaxed_in": "r²SCAN", "starting_structure": "a calculated one from the Alexandria database"}, "ground_state": {"method": "r²SCAN", "program": "dft", "energy_above_hull_meV_per_atom": 109, "magnetic_order": "none"}, "notes_on_the_results": {"notes": ["The free electrons' plasma energy is 9.40 eV (10.7 at 16° from a, 9.0 along b and 8.3 at 15° from c). The plasmon is given for light polarised in the direction in which the crystal conducts best. With the transitions between bands, the lowest plasmon lies at 13.77 eV, where that polarisation's ε₁ rises through zero and ε₂, with the free electrons' part, is 0.08.", "For light polarised in the direction in which the crystal conducts best, the ε₂ of the transitions between bands is already over 1 at 0.3 eV, the lowest energy that is looked at, so no onset is given. A clear window, in which it stays under 1 just above the plasmon, is looked for only where the plasmon lies under 5 eV.", "At 633 nm, by axis, ε is −55 + 19i perpendicular to the bc plane, −32 + 20i along c and −10 + 40i along b. Depending on the polarisation, the reflectance runs from 68 to 92%, a contrast of 23 points by the unrounded values.", "The absorption of a small sphere of it in water has no strong, clear peak between 0.5 and 5 eV, but rises to 48 μm² per μm³ by 5 eV. The sphere's plasmon needs ε₁ near −3.5 and a small ε₂.", "The remaining notes are on the crystal's structure and ground state.", "The crystal's relaxation moved far from the starting structure."]}, "run_times": {"this_property": ["r²SCAN single point with independent-particle optics (6 atoms, 576 k-points, 67 bands, k·p interpolation between the k-points): 52 s on 4 vCPUs (AMD EPYC)."]}}